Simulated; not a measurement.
{"formula": "HfZr2C3", "space_group": "P-3m1", "property": "orbital make-up of the electronic states", "method": {"name": "r²SCAN, with Löwdin's projections of the states", "program": "our DFT code", "known_error": "In our tests on 61 crystals, our DFT code and VASP agreed within 0.05 eV on a centre and 1 point on a share nine times in ten, but another choice of orbitals often changes a share by 10 to 60% of itself, and typically moves a centre by 0.1 eV, or by 0.3 for an early metal's d and 0.7 for a metal's p."}, "notes": ["Our DFT code projects the states on free atoms' orbitals, made orthogonal by Löwdin's method, and our own script averages over energy, so counts and shares are approximate.", "A shell's centre is the mean energy of the middle 80% of its filled states, over all its element's atoms, and its marks are the means around their 10% and 90% points. Its count includes its share of the bonds, so a formally empty shell has one too.", "Energies are from the Fermi level, and states are counted down to −17 eV. A shell may have gaps between its marks, so its centre is a mean and needn't be a level. Weight in a distant band can pull a mark far out, and the centre too.", "Densities of states are of both spins, and are converged to about 5%, except beside narrow peaks and in dips. Those at the Fermi level are averaged over about 0.1 eV, so beside a steep edge they take in its tail.", "The rest of the states lies in shells that aren't named, such as most elements' outer s, or in no orbital, as between the atoms. Most metals' empty p shells aren't projected on, so their neighbours' counts and shares take in part of that weight.", "These states are calculated without spin–orbit coupling, which would split Hf 5d."], "structure": {"cell": {"a": 3.315, "c": 8.122}, "sites": [["Hf", "1a", 0, 0, 0], ["Zr", "2d", "1/3", "2/3", 0.3321], ["C", "1b", 0, 0, 0.5], ["C", "2d", "1/3", "2/3", 0.8365]], "relaxed_in": "r²SCAN", "starting_structure": "a calculated one from the Open Quantum Materials Database"}, "values": {"filled_shells": {"Hf 5d": {"electrons_per_atom": 2.7, "centre_eV": null, "lower_mark_eV": null, "upper_mark_eV": -1.5}, "Zr 4d": {"electrons_per_atom": 2.7, "centre_eV": null, "lower_mark_eV": null, "upper_mark_eV": -1.4}, "C 2p": {"electrons_per_atom": 3.3, "centre_eV": -2.66, "lower_mark_eV": -4.3, "upper_mark_eV": -1.2}}, "states_at_the_fermi_level_per_eV_per_atom": 0.13, "mean_states_per_eV_per_atom_in_ranges_from_the_fermi_level": {"−1.5 to 0 eV": 0.25, "−0.3 to 0 eV": 0.11, "0 to 0.3 eV": 0.13, "0 to 1.5 eV": 0.18}, "shares_at_the_fermi_level_percent": {"C 2p": 65, "Zr 4d": 22, "Hf 5d": 9, "the rest": 4}, "states_at_the_fermi_level_per_eV_per_atom_of_its_element": {"Hf 5d": 0.071, "Zr 4d": 0.083, "C 2p": 0.16}}, "ground_state": {"method": "r²SCAN", "program": "our DFT code", "energy_above_hull_meV_per_atom": 3, "magnetic_order": "none"}, "notes_on_the_results": {"notes": ["Part of Hf 5d lies far down, among the s bands, which pull its lower mark down to −10.2 eV, and can pull its centre too, which comes out at −3.62 eV, so neither is given as a value.", "Part of Zr 4d lies far down, among the s bands, which pull its lower mark down to −9.3 eV, and can pull its centre too, which comes out at −3.29 eV, so neither is given as a value.", "Within 1.5 eV of the Fermi level the density of states, per eV and atom and averaged over about 0.1 eV, is highest (0.47) at the lower end of that range. Within 1.5 eV of the Fermi level it is lowest (0.11) at −0.15 eV."]}, "run_times": {"this_property": ["Our DFT code, r²SCAN single point with density of states (6 atoms, 720 k-points, 4,232-point k-mesh for the density of states): 7 s on 16 vCPUs (AMD EPYC)."]}}